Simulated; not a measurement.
{"formula": "Y3Co3Zn", "space_group": "Cmcm", "property": "magnetic moments under pressure", "method": {"name": "r²SCAN, from cells of slightly less and more volume with the shape and atoms relaxed, at 0 K", "program": "dft", "known_error": "In our tests of r²SCAN on three strongly magnetic metals, the net moment's fall with pressure was within 12% of the measured one in two of them, but three times too small in YFe₂, and in 29 crystals whose d ln m/d ln V was 1 or more, another meta-GGA found no magnetic order in half, and typically differed by a factor of two in the rest."}, "notes": ["The remaining notes are on the crystal's structure and ground state.", "r²SCAN puts the magnetic metals Cr, Fe and Co too low in energy beside many of their compounds, so one that has been made can seem unstable, most of all where that element is among its competing phases.", "r²SCAN can give a metal moments that are too large, or that the real one lacks, and can choose the wrong order."], "structure": {"cell": {"a": 4.338, "b": 9.97, "c": 12.381}, "sites": [["Y", "4c", 0, -0.0128, 0.25], ["Y", "8f", 0, 0.2773, 0.1058], ["Co", "4c", 0, 0.6772, 0.25], ["Co", "8f", 0, 0.4317, 0.5861], ["Zn", "4a", 0, 0, 0]], "relaxed_in": "r²SCAN", "starting_structure": "a calculated one from the Alexandria database"}, "values": {"log_moment_slope_with_log_volume": 1.5, "hydrostatic_bulk_modulus_GPa": 82.9}, "ground_state": {"method": "r²SCAN", "program": "dft", "energy_above_hull_meV_per_atom": 37, "magnetic_order": "antiferromagnetic"}, "notes_on_the_results": {"notes": ["With 2% less and more volume (steps of 0.02 in ln V), and the shape and atoms relaxed, in the same magnetic order, the pressure changes by +1.73 and −1.59 GPa, which is a bulk modulus of 82.9 GPa. Each 1% of volume changes a by 0.28%, b by 0.41% and c by 0.31%.", "The integral of the spin density's size, which is 0.83 μB per atom, changes by −3.01% when squeezed and by +2.99% when stretched, so d ln m/d ln V is 1.50."]}, "run_times": {"this_property": ["r²SCAN relaxation in a fixed cell, 6 runs (28 atoms, 192 k-points, spin-polarised): from 61 s (3 steps) to 3.6 min (4 steps) on 16 vCPUs, summing to 14 min."]}}